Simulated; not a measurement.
{"formula": "GaRhO3", "space_group": "R-3", "property": "spin–orbit splittings at the band edges", "method": {"name": "r²SCAN with spin–orbit coupling", "program": "dft", "known_error": "In our tests on 11 semiconductors with no atom heavier than tellurium, r²SCAN's split-off energies were typically 5% under the measured ones (in Carrier and Wei, arXiv:cond-mat/0403409), while its gaps are usually too narrow, and its spin splittings have had only one test against measurement (Sakano et al., arXiv:1205.3005)."}, "notes": ["The bands, and so the gap, were made self-consistent with spin–orbit coupling, with no atom moved.", "The crystal has an inversion, which with time reversal keeps every level twofold, so no band's spins are split.", "Coordinates of k are in the reciprocal axes of the conventional cell.", "The remaining notes are on the crystal's structure and ground state.", "In our tests on compounds of Rh, Ir, Pd, Pt or Au with oxygen or a halogen, the gap in r²SCAN was typically 30 to 50% narrower than HSE06's, which may itself be too wide."], "values": {"r²SCAN_gap_without_the_coupling_eV": 1.77, "r²SCAN_gap_with_the_coupling_eV": 1.76, "valence_top_at": "near k = (0.66, −0.38, 0.72)", "conduction_bottom_at": "near k = (0.44, −0.28, 1.06)", "valence_spin_splitting_meV": 0, "valence_spin_splitting_coefficient_α_eV_Å": 0, "conduction_spin_splitting_meV": 0, "conduction_spin_splitting_coefficient_α_eV_Å": 0}, "structure": {"cell": {"a": 5.081, "c": 13.67}, "sites": [["Ga", "6c", 0, 0, 0.1418], ["Rh", "6c", 0, 0, 0.345], ["O", "18f", 0.0027, 0.3031, 0.7531]], "relaxed_in": "r²SCAN", "starting_structure": "a calculated one from the Alexandria database"}, "ground_state": {"method": "r²SCAN", "program": "dft", "energy_above_hull_meV_per_atom": 70, "magnetic_order": "none"}, "notes_on_the_results": {"notes": ["Without the coupling, neither edge is a threefold level that lies clear of the other bands, so no split-off energy is given.", "The remaining notes are on the crystal's structure and ground state.", "The crystal lies 70 meV per atom above another structure of this formula, one from our own calculations in space group P6_3/mmc."]}, "run_times": {"this_property": ["r²SCAN+SOC single point with band energies (10 atoms, 98 k-points, with a search for the band edges over many further k-points): 10 s on 16 vCPUs (AMD EPYC)."]}}